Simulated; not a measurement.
{"material": "amorphous La₅₁Al₃₄Zr₁₅ oxide", "nominal_atomic_percent": {"Al": 13.2, "La": 19.81, "O": 61.17, "Zr": 5.83}, "how_its_cells_were_made": "The learned potential PET-MAD-S 1.6 cooled 6 melts of about 101 atoms (starting temperature 3500 to 4100 K) at 76 to 89 K/ps, with its pressure corrected to DFT's, to 45% of their starting temperature, and then to 300 K in a few ps. VASP, in r²SCAN+rVV10 without spin, then relaxed each glass's atoms and volume at 0 K. Springs kept the hot anions from pairing. So fast a quench leaves more disorder than a real glass has, and the composition may really crystallise or unmix.", "cell": "Number 1 of 6. One cell's values scatter about the glass's.", "atoms_in_the_cell": {"Al": 13, "La": 19, "O": 60, "Zr": 6}, "structure": {"method": "A learned potential's quench, last relaxed in r²SCAN+rVV10 by our DFT code.", "cubic_cell_side_angstrom": 11.146, "positions_angstrom": {"Al": [[7.63, 9.17, 10.29], [1.54, 0.65, 4.51], [0.58, 0.41, 1.3], [10.26, 10.86, 3.92], [10.24, 2.74, 2.8], [9.17, 5.27, 1.52], [8.53, 7.21, 8.54], [7.76, 0.21, 3.3], [0.02, 6.27, 7.16], [2.48, 1.25, 7.47], [10.4, 8.89, 5.95], [1.53, 8.92, 3.93], [6.88, 5.18, 10.97]], "La": [[9.21, 4.05, 9.19], [4.52, 6.49, 4.64], [8.31, 0.2, 7.85], [2.68, 8.63, 6.95], [10.36, 2.65, 5.9], [5.46, 6.63, 8.59], [8.4, 5.86, 5.15], [4.61, 0.11, 5.22], [2.66, 4.57, 7.31], [1.47, 2.42, 10.3], [6.34, 8.28, 2.09], [2.93, 8.41, 0.51], [5.0, 10.59, 9.13], [0.65, 5.71, 3.98], [6.79, 3.37, 3.11], [10.25, 8.52, 1.61], [0.47, 10.0, 9.43], [8.64, 1.28, 0.29], [4.32, 0.89, 1.42]], "O": [[8.93, 10.12, 2.9], [4.82, 8.71, 5.56], [7.42, 7.31, 7.13], [10.5, 10.67, 0.37], [4.51, 3.55, 2.5], [8.87, 8.83, 9.08], [10.14, 5.55, 0.06], [0.51, 8.08, 10.78], [6.25, 1.86, 8.18], [0.58, 4.23, 9.23], [3.27, 2.53, 8.46], [4.67, 9.76, 1.4], [9.01, 3.51, 1.71], [5.17, 5.24, 10.62], [7.46, 10.89, 10.11], [8.38, 4.29, 7.02], [6.38, 4.72, 5.02], [2.92, 9.15, 9.35], [0.68, 2.84, 3.77], [6.61, 10.38, 4.19], [9.86, 6.35, 2.75], [11.05, 0.47, 5.34], [1.1, 0.94, 8.49], [6.88, 7.46, 4.25], [1.44, 6.62, 8.13], [9.51, 1.77, 9.36], [7.64, 6.08, 9.63], [8.22, 1.8, 6.24], [6.01, 8.53, 9.89], [5.08, 1.22, 10.5], [4.44, 6.7, 1.99], [10.03, 6.31, 8.49], [9.24, 1.32, 3.51], [0.35, 9.19, 7.25], [3.53, 3.23, 11.09], [3.03, 4.63, 5.02], [0.62, 11.14, 2.97], [5.32, 4.29, 7.91], [0.42, 4.8, 6.29], [3.91, 6.52, 6.94], [8.08, 8.54, 0.69], [6.82, 1.16, 2.15], [3.03, 1.2, 3.46], [2.35, 10.19, 4.83], [2.22, 1.86, 5.82], [7.14, 3.47, 10.53], [6.33, 10.28, 7.16], [10.93, 9.13, 4.28], [2.1, 4.65, 2.37], [7.4, 5.61, 1.43], [8.83, 9.67, 6.0], [2.07, 0.27, 0.39], [11.05, 2.04, 1.24], [9.54, 3.97, 4.16], [1.47, 8.41, 2.27], [5.73, 2.16, 5.01], [2.07, 7.44, 4.78], [10.34, 7.12, 5.88], [2.4, 6.04, 11.0], [3.53, 11.02, 7.29]], "Zr": [[3.67, 4.98, 1.07], [6.64, 3.12, 6.58], [0.6, 6.18, 10.07], [5.16, 3.02, 9.59], [6.89, 8.94, 5.75], [2.77, 3.2, 3.7]]}}, "density": {"method": "The volume that VASP's r²SCAN+rVV10 gave after the learned potential's quench.", "known_error": "It was 4% from the measured density (root mean square) in 45 oxide glasses and dense films.", "g_per_cm3": 5.39}, "thermal_conductivity": {"method": "Calculated by the harmonic theory of Allen and Feldman, in r²SCAN+rVV10 without spin, by our plane-wave PAW DFT code. That relaxed the cell's atoms again at its volume, to 0.003 eV/Å, and found its force constants by perturbation theory, at 500 eV and Γ. They were interpolated to 4×4×4 wavevectors, with the long-ranged forces of the Born charges. A mode's diffusivity sums its couplings to the others by the heat flux, and we gave that sum's delta function a Gaussian's standard deviation of 1.1 meV, which is four spacings of the lower half of the modes. The modes have Bose–Einstein statistics, and the structure is frozen at every temperature. Anharmonicity, the long free paths of sound waves, any electrons' heat and a film's interfaces are left out.", "known_error": "It usually reads low, and it failed its check on films. For about 55 bulk oxide glasses at room temperature, it gave a median 0.8 of the measured value, and 0.65 to 1.1 for eight in ten. About a quarter of those were measured as diffusivities, which we multiplied by our own heat capacities. For 19 oxide and nitride films the median was 0.8 too, but that range was 0.5 to 1.6, and it predicted the changes between one laboratory's films no better than assuming none. In–Zn and In–Ga–Zn oxides read 0.45 to 0.75, and no oxide of Hf or Zr could be checked. Other temperatures are nearly unchecked, and the cold values can be much lower still, as Si₃N₄'s was at 100 K.", "cautions": ["Some of these results are doubtful; see the notes after them."], "at_300_k_w_per_m_k": 0.795, "along_x_y_and_z_at_300_k_w_per_m_k": [0.799, 0.823, 0.764], "by_temperature_w_per_m_k": {"100 K": 0.404, "150 K": 0.557, "200 K": 0.666, "250 K": 0.742, "300 K": 0.795, "400 K": 0.861, "500 K": 0.896, "600 K": 0.918}, "notes_on_the_results": {"cautions": ["In this cell, some interpolated modes away from Γ are imaginary, and are left out."]}}, "dielectric_response": {"method": "Perturbation theory in r²SCAN+rVV10 by our DFT code, on a shifted 2×2×2 mesh, with the ions' part from the harmonic modes at Γ. One soft mode can dominate that part in a cell.", "known_error": "These weren't themselves checked against measurements. In 356 oxide cells both constants were a median 2% above those of a method in VASP, whose static constant erred by about 25% against measured oxides. That one was 1.6 to 1.8 times too high for five of nine films with much La or Zr, and only 0.4 to 0.6 of the four highest measured constants, those of Nb₂O₅, SrTa₂O₆, LaLuO₃ and a bismuth borate.", "electronic_dielectric_constant": 3.92, "static_dielectric_constant": 22.0, "mean_born_charges_e": {"Al": 2.76, "La": 4.09, "O": -2.39, "Zr": 4.91}}, "run_times": ["r²SCAN+rVV10 relaxation, perturbation theory with a field and Allen–Feldman sums in our DFT code (98 atoms): 534 s on 16 vCPUs (AMD EPYC)."]}